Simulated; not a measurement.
{"formula": "SrCO3", "space_group": "Pnma", "property": "point defect", "of": {"defect": "Cl on O's site", "site": ["O", "4c", 0.0963, 0.25, 0.5894]}, "method": {"name": "HSE06 supercell at one k-point, with the atoms held where r²SCAN left them after a search in PBEsol, and corrected for its size", "program": "VASP 6.6.1, with our DFT code for the band gap and the permittivities, and pydefect 0.10.1 for the correction"}, "notes": ["Charges from +1 to −1 were calculated, in a supercell of 80 atoms whose images lie 10.3 Å apart. There, at one mean-value k-point, away from Γ, VASP relaxed twelve defect structures with PBEsol, and then, with r²SCAN, the best at each charge that the defect held. A relaxation stops, often at its first step in the second functional, once it is predicted to gain under 4 meV more in the first or 8 meV in the second, and that gain is counted. One that runs out of steps may have up to 50 meV left. The size correction (after Kumagai and Oba) uses a static permittivity of 6.3 to 7.9 by axis. Of two sites it is on the one that is lowest at a charge of +1, by 0.18 eV in PBEsol. Its other charges were started only there, and on another site its levels may differ.", "Only the nearest neighbours are listed, so longer bonds may be left out.", "The remaining notes are on the crystal's structure and ground state.", "The gap in r²SCAN is typically 20 to 30% too narrow, by our tests."], "caution": "Some of these results are doubtful; see the notes after them.", "structure": {"cell": {"a": 5.987, "b": 5.114, "c": 8.434}, "sites": [["Sr", "4c", 0.2434, 0.25, 0.0837], ["C", "4c", 0.087, 0.25, 0.7416], ["O", "4c", 0.0963, 0.25, 0.5894], ["O", "8d", 0.0876, 0.0321, 0.8183]], "relaxed_in": "r²SCAN", "starting_structure": "a measured one from the Crystallography Open Database"}, "values": {"host_band_gap_eV": 6.44, "stable_charges": [1, -1], "further_charges_may_be_stable": true, "transition_levels": [{"charges": "+1/-1", "above_valence_band_eV": 3.44, "below_conduction_band_eV": 3.01}]}, "ground_state": {"method": "r²SCAN", "program": "our DFT code", "energy_above_hull_meV_per_atom": 0, "magnetic_order": "none"}, "notes_on_the_results": {"notes": ["VASP then ran HSE06 on three of the defect's structures and on the perfect cell, with the atoms held. Those are the states that were stable in r²SCAN or might become so, and the hybrid hasn't tested any other charge. The valence-band top is the perfect cell's highest level, moved by r²SCAN's step from its k-point to the true top, and the gap of 6.4 eV is HSE06's by our DFT code.", "As the Fermi level rises through the gap, the defect's charge goes from +1 to −1. (+1/−1) lies 3.44 eV above the valence-band top and 3.01 eV below the conduction-band bottom. It takes more than one electron at once, but there the charge 0 lies 0.01 eV higher, so near that a negative U isn't shown.", "Counting from the valence-band top, the study from r²SCAN's energies, in the same gap, has (+1/0) at 3.26 eV; (0/−1) at 3.49 eV.", "At a charge of +1, it has 1 C at 1.85 Å, where O had 1 C at 1.29 Å, and lies 0.5 Å off the site. At a charge of −1, it has 3 Sr at 2.78 Å, 10 O at 2.83 to 3.37 Å and 1 C at 2.89 Å, where O had 1 C at 1.29 Å, 6 O at 2.23 to 3.24 Å and 3 Sr at 2.57 to 2.73 Å, and lies 0.9 Å off the site, and one C atom has moved 1.0 Å away from the defect's site.", "HSE06 often makes so wide a gap too narrow, by a few tenths of an eV or, in the widest, by over 2 eV, so levels may lie further from one edge or both than is given, and one just inside the true gap may be missed."], "on_the_method": {"known_error": "Twenty donors' levels were 0.13 eV from measured ones on average, but the eight deeper than 0.1 eV were 0.3 off and the worst 1.2."}}, "run_times": {"this_property": ["Our DFT code, r²SCAN single point (20 atoms, 36 k-points): 4 s on 4 vCPUs (AMD EPYC).", "Our DFT code, HSE06 single point with band energies (20 atoms, 24 k-points, bands at 1 k-point): 35 s on 16 vCPUs (Intel Xeon).", "Our DFT code, r²SCAN single point with band energies (20 atoms, 90 k-points, bands at 4 k-points): 10 s on 4 vCPUs (AMD EPYC).", "Our DFT code, r²SCAN DFPT Γ-point phonons, permittivity and Born charges with their ground state (20 atoms, 36 k-points, further k-points of its own for the field's response): 32 s on 16 vCPUs (AMD EPYC).", "pydefect, finite-size charge corrections, 13 runs: 2 to 3 s each on 4 vCPUs, summing to 28 s.", "Its runs, timed or not, include those on the perfect crystal, and the semilocal search for the defect's structures."]}}